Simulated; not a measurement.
{"formula": "AuBe", "space_group": "P2_13", "property": "surface energy and work function", "of": {"face": "(1 1 1)", "terminations": ["half a plane of Au, with 3 Be at 0.84 Å beneath it as cut", "half a plane of Au, with Be at 0.20 Å beneath it as cut"]}, "method": {"name": "r²SCAN on a slab", "program": "dft", "known_error": "In our r²SCAN tests, work functions were 0.2 eV too low on average and up to 0.7 (37 faces of 16 crystals), and five elements' mean surface energies within 21% of measurement; compounds' are untested."}, "notes": ["The surface stress is rough: in our test on one face of a metal, it went from 0.8 to 1.9 N/m with the mesh and the thickness.", "The cut leaves half of one plane on each side, and a face that ends in a whole plane can have very different values.", "The cut breaks 32.9 Au–Be (2.50 to 2.51 Å) and 15.8 Au–Au (2.90 Å) bonds per nm², for the two new faces together.", "The slab's two sides differ, so its energy and stress are their means, and any pair of numbers is in the order of the terminations.", "The slab is bare and stoichiometric. A learned potential (PET-OMat) chose its cut and starting positions, from which r²SCAN relaxed it, with its middle held. A reconstruction may have been missed, and no other thickness was tried.", "The values leave out spin–orbit coupling."], "caution": "Some of these results are doubtful; see the notes after them.", "structure": {"cell": {"a": 4.687}, "sites": [["Au", "4a", 0.0956, 0.0956, 0.0956], ["Be", "4a", 0.4039, 0.4039, 0.4039]], "relaxed_in": "r²SCAN", "starting_structure": "a measured one from the Crystallography Open Database", "slab": {"atoms": 64, "thickness_A": 10.8, "surface_cell": {"a": 6.63, "b": 11.48, "gamma": 90.0}}}, "values": {"mean_surface_energy_J_per_m2": 1.31, "work_function_eV": [4.55, 4.72], "mean_tensile_surface_stress_averaged_over_directions_N_per_m": 0.5, "outer_atoms_move_out_from_slab_middle_A": [{"Au": -0.35}, {"Au": -0.33}]}, "ground_state": {"method": "r²SCAN", "program": "dft", "energy_above_hull_meV_per_atom": 0, "magnetic_order": "none"}, "notes_on_the_results": {"notes": ["Relaxing forms new Be–Be bonds of 2.20 Å.", "It moves Be atoms by up to 1.4 Å, so the values are of a face that has rearranged, and may no longer end as it was cut.", "Another cut of this face gives 1.24 J/m², as the mean of its two sides.", "The remaining notes are on the crystal's structure and ground state.", "Learned potentials relaxed some other structures of this formula and put them higher, and DFT didn't calculate them, so one may still be lower."]}, "run_times": {"this_property": ["The learned potential PET-OMat, first guess at the structure, which DFT may not use (8 atoms): 9 s on 4 vCPUs (AMD EPYC).", "The learned potential PET-OMat, screening and relaxations of candidate slabs, 3 runs (at most 112 atoms): from 52 s (1 face) to 3.5 min (8 faces) on 16 vCPUs, summing to 5.3 min.", "r²SCAN relaxation in a fixed cell, 6 runs (cell with vacuum): from 25 s (32 atoms, 36 k-points, 5 steps) to 2.3 min (64 atoms, 24 k-points, 5 steps) on 16 vCPUs (AMD EPYC), summing to 7.4 min.", "r²SCAN single point, 8 runs: from 23 s (32 atoms, 81 k-points, cell with vacuum) to 2.7 min (64 atoms, 45 k-points, cell with vacuum) on 16 vCPUs (AMD EPYC), summing to 10 min.", "r²SCAN single point, 3 runs (8 atoms): from 40 s (2,016 k-points) to 86 s (1,944 k-points) on 4 vCPUs (AMD EPYC), summing to 3.2 min.", "Together these used 6.4 vCPU-hours.", "These runs were for 6 cuts of its faces together."]}}